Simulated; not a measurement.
{"material": "amorphous SiO₂/largely crystalline HfO₂ with an oxide layer of 50% Ba and 50% Te", "family": "dipole layers between amorphous silica and largely crystalline hafnia", "design": {"dopant": "Te", "codopant": "Ba", "share": 50}, "added_cations_1e14_per_cm2": {"Ba": 3.63, "Te": 3.63}, "method": "Learned potentials made this structure. NEP89 quenched the two films, and PET-MAD relaxed them, and then, with every mass set to 25 u, melted the middle of the stack at 5000 K, held it at 3200 K for 4.5 ps, cooled it to 1400 K in 9 ps and then to 100 K, and relaxed it. r²SCAN at 500 eV (PAW, Γ point, dipole correction) then relaxed it for up to 12 steps, towards 0.12 eV/Å. Atoms tagged 0 stayed where the potentials put them, and those tagged 2 moved as one body. The undoped stacks' and crystalline oxides' values were calculated beforehand in the DFT code, with the same PAW files. A threshold shift is the vacuum step of a blank, which is the same stack with a layer of HfO₂, less this stack's.", "check_against_measurements": "This method missed its check: for six elements, differences between mean shifts were 0.32 V off, where 0.25 was allowed and predicting no change gives 0.44. That supports a large change's direction, and not its size. The other quantities are unchecked. No measured shift was compared for Ba. No measured shift was compared for Te.", "limits": "There is no silicon channel, gate metal or fixed charge, and the layer was put at the interface by hand. The potentials have no explicit long-range electrostatics. PET-MAD's energies favour large dipoles more than r²SCAN's do, so it probably exaggerates differences between layers. The slab's free faces can set its gap. The melt's height is fixed by an assumed volume for each oxide, which the added thickness mostly repeats.", "note": "This is one small glass. Its step scatters from glass to glass by 0.6 to 1.2 V, depending on the layer, so only the mean of many is a prediction. A state's shares are as the DFT code divides it among the atoms, and another division would give other shares.", "zero_of_the_shifts": "The blank only adds HfO₂ to HfO₂, which should shift nothing, yet its vacuum step lies 0.26 ± 0.05 V from that of the stack with no layer, for an unknown cause. So the zero of these shifts is unsure by about that much, and those from the blank were mostly more negative than the measured ones.", "threshold_shift_of_all_cells_V": {"mean": -1.042, "standard_error": 0.08, "cells": 127, "mean_from_the_stack_with_no_layer": -0.766}, "r2SCAN": {"vacuum_step_hafnia_less_silica_eV": 1.256, "slab_gap_eV": 2.891, "highest_filled_state_shares": {"Si": 0.0, "O": 0.8, "Hf": 0.04, "Ba": 0.01, "Te": 0.15}, "lowest_empty_state_shares": {"Si": 0.27, "O": 0.7, "Hf": 0.0, "Ba": 0.03, "Te": 0.01}, "threshold_shift_V": -2.218, "largest_force_left_eV_per_angstrom": 0.115, "dopants": {"Ba": {"effective_coordination_number": 6.09, "oxygen_bond_angstrom": 2.746, "share_of_its_oxygens_on_Si": 0.28, "share_of_its_oxygens_on_Hf": 0.72}, "Te": {"effective_coordination_number": 3.07, "oxygen_bond_angstrom": 1.9, "share_of_its_oxygens_on_Si": 0.0, "share_of_its_oxygens_on_Hf": 0.92}}, "Si_O_Si_bridges": 46, "oxygens_on_one_Si": 4, "O_O_bonds": 0}, "structure_from_the_learned_potentials": {"cell_angstrom": [10.5, 10.5, 30.0], "elements": "Si O Si O O Si Si O Si O O O O Si O Si O O O O Si O Si O O Si Si Si O O O O Si O O Si O O O Si O O O Si O Si O O O O O O O Si Si O O O O O O O Si Si Si O Si O O Si O O Hf Hf Hf Hf Hf O O O Hf Hf O Hf Hf O O O O O O Hf O O O O O O Hf Hf O Hf O O O O O O Hf O O O Hf O Hf O Hf Hf O O O O O Hf O Hf O O O O O Hf Hf O Hf Hf O O O O O O O O Ba O O O O Te O O Te Te O Te Ba O Ba O O O O Ba", "tags": "11110010100100000000010111100001010100101010001010110011000111111111001122212222211122112112121211111212111212122212112122121212122112212111212211111111111111111111", "positions_angstrom": [[7.119, 4.749, 9.162], [5.341, 2.112, 11.905], [1.416, 1.724, 11.169], [0.041, 1.262, 11.837], [0.617, 8.298, 5.802], [5.634, 7.336, 8.482], [5.482, 3.714, 11.51], [6.863, 6.361, 8.932], [0.961, 7.873, 11.321], [8.092, 10.269, 7.878], [0.619, 5.64, 5.937], [4.976, 7.876, 9.882], [3.835, 1.949, 5.311], [0.667, 4.243, 6.767], [4.625, 6.351, 7.656], [8.202, 0.136, 6.283], [4.425, 3.103, 7.553], [7.179, 9.641, 5.471], [0.771, 4.534, 8.366], [8.822, 2.155, 8.512], [4.677, 1.736, 8.391], [5.874, 4.01, 9.93], [8.435, 2.931, 7.145], [2.902, 9.413, 9.307], [6.732, 4.407, 12.325], [2.491, 4.611, 11.402], [4.188, 1.11, 11.304], [1.352, 7.004, 6.397], [7.817, 1.752, 6.16], [5.42, 7.312, 5.31], [9.778, 3.491, 6.445], [0.53, 9.185, 10.401], [3.579, 0.453, 5.954], [8.381, 2.561, 11.96], [2.006, 3.444, 6.335], [3.759, 8.782, 10.518], [9.753, 10.49, 5.803], [1.272, 7.04, 8.031], [4.564, 10.012, 11.278], [5.799, 8.831, 5.876], [2.725, 1.19, 12.009], [2.869, 7.014, 5.849], [1.608, 3.306, 11.031], [7.788, 0.97, 8.926], [6.238, 1.427, 8.715], [0.658, 9.84, 6.299], [8.344, 4.7, 10.274], [2.009, 0.063, 5.745], [0.403, 6.608, 10.366], [0.725, 9.852, 7.908], [8.227, 0.468, 10.406], [8.944, 9.714, 17.074], [3.978, 0.544, 7.532], [3.627, 3.347, 6.157], [0.423, 4.876, 13.658], [1.387, 1.078, 9.683], [5.976, 8.555, 7.469], [4.214, 4.76, 5.558], [7.401, 4.099, 7.668], [1.66, 5.286, 12.612], [0.003, 7.932, 12.559], [3.967, 1.751, 9.83], [8.308, 4.171, 11.839], [1.244, 5.88, 9.174], [8.934, 1.029, 11.828], [4.042, 4.368, 11.85], [1.394, 10.015, 9.319], [0.404, 6.006, 14.786], [4.566, 9.791, 5.393], [4.319, 6.324, 6.053], [9.44, 4.84, 12.774], [2.588, 5.456, 10.002], [6.854, 4.426, 23.158], [9.442, 2.673, 24.257], [4.191, 9.675, 24.25], [1.995, 2.648, 20.053], [9.444, 9.672, 24.254], [8.295, 0.926, 24.682], [5.445, 6.174, 22.674], [2.723, 6.175, 22.869], [1.608, 4.426, 23.161], [7.879, 6.114, 20.604], [3.978, 3.192, 20.253], [8.122, 0.656, 18.251], [9.441, 6.172, 24.256], [5.485, 4.429, 24.633], [4.909, 8.384, 15.268], [1.707, 4.52, 20.981], [0.235, 7.928, 24.623], [6.804, 7.904, 21.044], [6.527, 0.894, 21.072], [1.608, 7.926, 23.153], [4.442, 8.666, 19.448], [8.293, 4.426, 24.685], [1.495, 6.2, 18.704], [0.234, 4.421, 24.631], [7.032, 7.593, 13.386], [0.134, 2.759, 19.448], [8.446, 8.089, 18.174], [6.436, 5.489, 16.983], [1.555, 0.88, 20.983], [6.857, 7.921, 23.155], [4.677, 6.598, 17.618], [2.721, 2.678, 22.873], [6.792, 9.41, 18.618], [5.365, 1.22, 18.958], [9.135, 10.22, 19.736], [0.196, 2.668, 22.675], [5.867, 2.708, 20.42], [7.975, 6.172, 22.863], [7.023, 7.59, 16.728], [5.442, 2.684, 22.674], [6.858, 0.926, 23.155], [2.72, 9.676, 22.862], [5.199, 8.463, 17.389], [5.484, 0.927, 24.622], [0.407, 9.726, 20.463], [5.825, 9.544, 20.441], [8.295, 7.919, 24.682], [7.787, 2.563, 19.257], [7.97, 2.677, 22.868], [3.044, 7.929, 24.68], [1.3, 9.762, 18.738], [4.191, 2.677, 24.259], [1.381, 7.946, 21.045], [1.605, 0.925, 23.155], [6.754, 1.26, 16.688], [3.044, 0.924, 24.681], [7.918, 4.299, 16.513], [0.193, 9.677, 22.669], [5.485, 7.926, 24.626], [0.954, 6.402, 16.771], [2.001, 10.013, 16.988], [3.044, 4.429, 24.69], [4.193, 6.176, 24.259], [0.534, 6.158, 20.436], [5.444, 9.671, 22.666], [3.947, 10.092, 17.042], [2.485, 2.262, 18.002], [9.428, 4.943, 20.461], [0.2, 6.171, 22.676], [1.591, 8.24, 16.246], [0.235, 0.921, 24.629], [7.967, 9.673, 22.873], [4.032, 6.034, 20.09], [0.806, 4.197, 16.916], [9.418, 7.506, 19.96], [9.385, 1.972, 17.329], [7.302, 6.188, 18.763], [1.903, 2.861, 16.161], [8.514, 0.011, 12.948], [2.643, 7.981, 11.422], [5.055, 1.95, 17.248], [5.315, 7.092, 13.99], [5.734, 5.594, 15.051], [9.258, 3.584, 18.418], [9.241, 8.406, 14.786], [9.675, 6.96, 17.104], [8.205, 8.265, 11.267], [1.2, 1.1, 15.907], [6.643, 4.525, 21.01], [5.495, 3.743, 17.868], [0.601, 3.394, 14.286], [8.559, 2.427, 14.976]]}, "structure_after_r2SCAN": {"cell_angstrom": [10.5, 10.5, 30.0], "elements": "Si O Si O O Si Si O Si O O O O Si O Si O O O O Si O Si O O Si Si Si O O O O Si O O Si O O O Si O O O Si O Si O O O O O O O Si Si O O O O O O O Si Si Si O Si O O Si O O Hf Hf Hf Hf Hf O O O Hf Hf O Hf Hf O O O O O O Hf O O O O O O Hf Hf O Hf O O O O O O Hf O O O Hf O Hf O Hf Hf O O O O O Hf O Hf O O O O O Hf Hf O Hf Hf O O O O O O O O Ba O O O O Te O O Te Te O Te Ba O Ba O O O O Ba", "tags": "11110010100100000000010111100001010100101010001010110011000111111111001122212222211122112112121211111212111212122212112122121212122112212111212211111111111111111111", "positions_angstrom": [[7.098, 4.742, 9.161], [5.32, 2.118, 11.888], [1.392, 1.734, 11.18], [0.018, 1.248, 11.83], [0.617, 8.298, 5.802], [5.634, 7.336, 8.482], [5.457, 3.722, 11.498], [6.863, 6.361, 8.932], [0.925, 7.872, 11.322], [8.092, 10.269, 7.878], [0.619, 5.64, 5.937], [4.955, 7.885, 9.862], [3.835, 1.949, 5.311], [0.667, 4.243, 6.767], [4.625, 6.351, 7.656], [8.202, 0.136, 6.283], [4.425, 3.103, 7.553], [7.179, 9.641, 5.471], [0.771, 4.534, 8.366], [8.822, 2.155, 8.512], [4.677, 1.736, 8.391], [5.836, 4.016, 9.906], [8.435, 2.931, 7.145], [2.89, 9.427, 9.301], [6.711, 4.41, 12.289], [2.468, 4.626, 11.397], [4.169, 1.111, 11.301], [1.352, 7.004, 6.397], [7.817, 1.752, 6.16], [5.42, 7.312, 5.31], [9.778, 3.491, 6.445], [0.513, 9.182, 10.389], [3.579, 0.453, 5.954], [8.366, 2.563, 11.956], [2.006, 3.444, 6.335], [3.736, 8.785, 10.513], [9.753, 10.49, 5.803], [1.272, 7.04, 8.031], [4.547, 10.013, 11.267], [5.799, 8.831, 5.876], [2.705, 1.187, 11.997], [2.869, 7.014, 5.849], [1.596, 3.312, 11.025], [7.788, 0.97, 8.926], [6.238, 1.427, 8.715], [0.658, 9.84, 6.299], [8.327, 4.657, 10.238], [2.009, 0.063, 5.745], [0.376, 6.612, 10.348], [0.725, 9.852, 7.908], [8.218, 0.474, 10.399], [8.813, 9.74, 17.074], [3.978, 0.544, 7.532], [3.627, 3.347, 6.157], [0.374, 4.905, 13.599], [1.366, 1.087, 9.688], [5.976, 8.555, 7.469], [4.214, 4.76, 5.558], [7.401, 4.099, 7.668], [1.623, 5.346, 12.56], [-0.047, 7.945, 12.542], [3.958, 1.744, 9.818], [8.285, 4.169, 11.819], [1.232, 5.884, 9.18], [8.911, 1.032, 11.838], [4.016, 4.367, 11.836], [1.379, 10.023, 9.331], [0.317, 6.032, 14.723], [4.566, 9.791, 5.393], [4.319, 6.324, 6.053], [9.407, 4.901, 12.694], [2.582, 5.456, 9.984], [6.661, 4.478, 23.123], [9.249, 2.725, 24.222], [3.998, 9.728, 24.215], [1.866, 2.726, 20.076], [9.251, 9.725, 24.219], [8.102, 0.979, 24.647], [5.252, 6.226, 22.639], [2.53, 6.227, 22.834], [1.415, 4.478, 23.126], [7.666, 6.163, 20.555], [3.828, 3.266, 20.204], [7.976, 0.673, 18.273], [9.248, 6.224, 24.221], [5.292, 4.481, 24.598], [4.78, 8.513, 15.196], [1.536, 4.591, 20.949], [0.042, 7.98, 24.588], [6.613, 7.945, 21.004], [6.341, 0.93, 21.033], [1.415, 7.979, 23.118], [4.279, 8.71, 19.398], [8.1, 4.478, 24.65], [1.288, 6.212, 18.66], [0.041, 4.474, 24.596], [6.845, 7.646, 13.308], [-0.004, 2.841, 19.452], [8.255, 8.089, 18.119], [6.262, 5.544, 16.869], [1.417, 0.937, 20.946], [6.664, 7.973, 23.12], [4.47, 6.666, 17.522], [2.528, 2.73, 22.838], [6.637, 9.448, 18.594], [5.216, 1.3, 18.887], [8.991, 10.325, 19.762], [0.003, 2.72, 22.64], [5.706, 2.75, 20.414], [7.782, 6.224, 22.828], [6.853, 7.637, 16.656], [5.249, 2.736, 22.639], [6.665, 0.978, 23.12], [2.528, 9.729, 22.827], [5.01, 8.518, 17.351], [5.291, 0.98, 24.587], [0.267, 9.795, 20.445], [5.641, 9.583, 20.422], [8.102, 7.971, 24.647], [7.636, 2.596, 19.293], [7.777, 2.73, 22.833], [2.851, 7.982, 24.645], [1.123, 9.779, 18.702], [3.998, 2.73, 24.224], [1.197, 7.988, 21.001], [1.412, 0.978, 23.12], [6.629, 1.309, 16.646], [2.851, 0.976, 24.646], [7.7, 4.442, 16.239], [0.0, 9.729, 22.634], [5.292, 7.978, 24.591], [0.771, 6.408, 16.734], [1.773, 10.02, 16.935], [2.851, 4.481, 24.655], [4.0, 6.229, 24.224], [0.34, 6.217, 20.401], [5.251, 9.724, 22.632], [3.701, 10.084, 17.006], [2.326, 2.398, 18.005], [9.225, 4.974, 20.391], [0.007, 6.223, 22.641], [1.356, 8.257, 16.193], [0.042, 0.973, 24.594], [7.774, 9.725, 22.838], [3.856, 6.106, 20.053], [0.595, 4.204, 16.822], [9.212, 7.538, 19.911], [9.224, 2.015, 17.378], [7.091, 6.215, 18.706], [1.792, 2.912, 16.195], [8.472, -0.005, 12.927], [2.612, 7.989, 11.402], [4.957, 2.018, 17.18], [5.112, 7.217, 13.922], [5.45, 5.7, 14.951], [9.098, 3.611, 18.498], [9.067, 8.395, 14.799], [9.489, 6.962, 17.045], [8.163, 8.276, 11.312], [1.049, 1.186, 15.914], [6.453, 4.571, 20.966], [5.366, 3.797, 17.764], [0.568, 3.414, 14.152], [8.552, 2.491, 15.022]]}, "run_times": ["melt and quench of 2 cells with the learned potential PET-MAD, 64 runs (164 atoms): 2,436 to 5,922 s each on 4 vCPUs (AMD EPYC, Intel Xeon).", "r²SCAN relaxation, 127 runs (164 atoms): 134 to 1,048 s each on 16 vCPUs (AMD EPYC, Intel Xeon).", "HSE06 single point, 4 runs (164 atoms): 400 to 877 s each on 16 vCPUs (AMD EPYC, Intel Xeon)."]}